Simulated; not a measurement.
{"formula": "Pr2Cu2O5", "space_group": "Pbam", "property": "Bader charges", "method": {"name": "r²SCAN+U (U = 3 eV on Cu), with Bader's analysis of the density", "program": "our DFT code", "known_error": "In our tests on ten compounds of lanthanides with 4f in the core, our DFT code's charge on the lanthanide was 0.03 to 0.08 e higher than VASP's, and no other element's differed by more."}, "notes": ["A Bader charge is not an oxidation state: in a salt it's usually smaller, and in an alloy it also counts how the atoms share the space.", "Our own script averages the atoms' charges, and gives any maximum of the density on a bond between two like atoms of a non-metal or metalloid to those atoms.", "The remaining notes are on the crystal's structure and ground state.", "Pr is calculated as trivalent, with its 4f electrons held in the core, so their moment and levels are left out. Its PAW file is pslibrary's, regenerated with an added f projector that was set by agreement with VASP.", "Pr's filled 4f level can really lie above the anions' bands, and narrow the gap greatly.", "In our tests on ten oxides and oxychlorides of divalent Cu, the gap in r²SCAN with a U missed measured ones by 0.4 eV on average, and was from 1.0 too narrow to 0.4 too wide.", "r²SCAN+U can choose the wrong magnetic order, or give one to a crystal that really has none."], "values": {"mean_charges_e": {"Pr": 2.19, "Cu": 1.09, "O": -1.31}, "mean_basin_volumes_Å3": {"Pr": 16.2, "Cu": 9.5, "O": 11.8}}, "structure": {"cell": {"a": 5.705, "b": 10.17, "c": 3.8}, "sites": [["Pr", "4g", 0.1527, 0.1487, 0], ["Cu", "4h", 0.1932, 0.4038, 0.5], ["O", "2b", 0, 0, 0.5], ["O", "4g", 0.2237, 0.4, 0], ["O", "4h", 0.0831, 0.706, 0.5]], "relaxed_in": "r²SCAN+U (U = 3 eV on Cu)", "starting_structure": "a calculated one from the Materials Project"}, "ground_state": {"method": "r²SCAN+U", "program": "our DFT code", "energy_above_hull_meV_per_atom": 17, "magnetic_order_without_4f_moments": "antiferromagnetic"}, "run_times": {"this_property": ["Our DFT code, r²SCAN+U single point with Bader charges (36 atoms, 90 k-points, spin-polarised): 38 s on 16 vCPUs (AMD EPYC)."]}}